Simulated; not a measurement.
{"formula": "FeAl", "space_group": "Pm-3m", "property": "relaxed structure and ground state", "method": {"name": "PBEsol", "program": "VASP 6.6.1", "in_general": "The crystal is relaxed with density functional theory in VASP, a plane-wave PAW code, using PBEsol, a GGA functional, with spin. DFT starts from a learned potential's guess (PET-MAD or PET-OMat) where that lies near the starting structure, and from the starting structure too where the guess goes far. A few collinear magnetic orders are tried wherever a moment survives, and the relaxation keeps the starting symmetry unless such an order lowers it. All this is at 0 K, for perfectly ordered crystals, without zero-point energy, spin–orbit coupling, a Hubbard U or long-range dispersion forces. VASP gives the energies, forces and stresses, and our own optimiser moves the atoms and the cell, with the stress corrected for the finite cutoff."}, "values": {"volume_Å3_per_atom": 11.53, "density_g_per_cm3": 5.96, "formation_energy_eV_per_atom": -0.332, "band_gap_eV": 0.0, "magnetic_order": "ferromagnetic", "net_spin_moment_μB_per_formula_unit": 0.68, "largest_atomic_spin_moment_μB": 0.71}, "structure": {"cell": {"a": 2.846}, "sites": [["Fe", "1a", 0, 0, 0], ["Al", "1b", 0.5, 0.5, 0.5]], "relaxed_in": "PBEsol", "starting_structure": "a measured one from the Crystallography Open Database", "before_relaxation": {"space_group": "Pm-3m", "cell": {"a": 2.91}, "sites": [["Fe", "1a", 0, 0, 0], ["Al", "1b", 0.5, 0.5, 0.5]]}}, "measured": ["Measured at an unlisted temperature: a = 2.910 Å (Makhlouf et al., Journal of Magnetism and Magnetic Materials 135, 257, 1994; COD 1541193). The relaxed volume is 6.5% smaller."], "notes_on_the_results": {"notes": ["Relaxed FeAl: space group Pm-3m, 2 atoms in the primitive cell, 11.53 Å³ per atom, 5.96 g/cm³", "Neighbours: Fe has 8 Al at 2.46 Å and 6 Fe at 2.85 Å. Al has 8 Fe at 2.46 Å and 6 Al at 2.85 Å.", "Formation energy: −0.332 eV per atom, from hcp Fe (space group P6_3/mmc, antiferromagnetic in PBEsol, unlike the real metal; PBEsol puts this form 36 meV per atom lower than bcc Fe) and fcc Al (space group Fm-3m).", "Magnetism: ferromagnetic, with a net moment of 0.68 μB per formula unit (μ₀M = 0.345 T). The moments within atomic spheres, whose radii are about 0.4 of each atom's shortest bond and so grow with it, are Fe 0.71 μB.", "This is the lowest state found from 11 collinear starts. On the structure relaxed from parallel spins, rougher runs with fewer k-points give the states these energies in meV per Fe, by the share of Fe–Fe pairs that are opposed: parallel, 0; 1/6 at 2.85 Å, +7.9; 1/3 at 2.85 Å, +20; half at 2.85 Å (0.5 μB on Fe), +25. With each relaxed and with the full k-points, the best other state lies 5.3 meV per Fe higher. The list leaves out further states, from +28 up.", "Band gap (PBEsol): none, so it is a metal. The density of states at the Fermi level, averaged over about 0.1 eV, is 1.03 per eV per atom. Its spin polarisation is 74%, in favour of the minority spin."]}, "run_times": {"this_calculation": ["VASP, PBEsol single point, 15 runs: from 6 s (2 atoms, 13×13×13 k-mesh, light settings) to 2.1 min (8 atoms, 1,728 k-points, spin-polarised) on 16 vCPUs, summing to 8.1 min.", "The learned potential PET-OMat, finite-difference Hessian to precondition DFT's relaxation, 11 runs: from 7 s (2 atoms) to 10 s (4 atoms) on 4 vCPUs (AMD EPYC), summing to 97 s.", "VASP, PBEsol relaxation, 11 runs (spin-polarised): from 30 s (2 atoms, 2,048 k-points, 3 steps) to 9.6 min (8 atoms, 1,728 k-points, 3 steps) on 16 vCPUs, summing to 31 min.", "VASP, PBEsol single point with band energies (2 atoms, 6,912 k-points, bands at 176 k-points, spin-polarised): 21 s on 16 vCPUs (AMD EPYC).", "Together these used 11 vCPU-hours."]}}